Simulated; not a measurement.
{"formula": "Ca3Au2Ge4", "space_group": "C2/m", "property": "relaxed structure and formation energy", "method": {"name": "r²SCAN", "program": "our DFT code", "known_error": "On alloys and other crystals with few anions or none in our tests, it missed measured formation enthalpies by 0.05 eV per atom and volumes by 1.5% on average. Its competing phases and elements may have used any of our builds. Put on one zero, their energies agreed within 0.13 meV per atom in nine of ten, but about one magnetic run in fifty ended in another state."}, "notes": ["The values with spin–orbit coupling rest on a further run, with no atom moved. All the others leave it out. In our tests on six compounds, our DFT code and VASP differed by 0.01 eV per atom on average in the coupling's effect on the formation energy.", "The hull is built from a list of measured and predicted phases of these elements, in the same method. Most of those were relaxed by a learned potential and then loosely by DFT, which in a few left the potential's cell as it was.", "In our tests the cohesive energies of 22 transition metals missed by 0.4 eV per atom on average, and a compound carries its elements' errors in proportion.", "The states at the Fermi level are averaged over about 0.1 eV.", "A label such as Ca1 counts that element's sites, in the structure's order.", "The formation energy is relative to fcc Ca, fcc Au and diamond Ge.", "Our list of phases has no other structure of this formula, so none was compared."], "values": {"formation_energy_eV_per_atom": -0.682, "energy_above_hull_meV_per_atom": 30, "cohesive_energy_eV_per_atom": 3.86, "band_gap_eV": 0.0, "states_at_fermi_level_per_eV_per_atom": 0.4, "unenhanced_sommerfeld_coefficient_mJ_per_K2_per_mol_of_atoms": 0.95, "density_g_per_cm3": 6.5, "volume_Å3_per_atom": 22.83, "magnetic_order": "none", "formation_energy_with_spin_orbit_eV_per_atom": -0.696, "band_gap_with_spin_orbit_eV": 0.0, "states_at_fermi_level_with_spin_orbit_per_eV_per_atom": 0.4, "dimensions_of_bonding": 3, "is_polar": false, "nearest_neighbours_Å": {"Ge–Ge": 2.42, "Au–Ge": 2.48, "Ca–Au": 3.25, "Ca–Ge": 3.26}, "neighbours": {"Ca1": "8 Ge (4 at 3.26, 2 at 3.29 and 2 at 3.31 Å) and 4 Au at 3.28 Å", "Ca2": "4 Au (2 at 3.25 and 2 at 3.30 Å) and 8 Ge at 3.26 to 3.31 Å", "Au": "3 Ge (2 at 2.48 and 1 at 2.49 Å) and 6 Ca (2 at 3.25, 2 at 3.28 and 2 at 3.30 Å)", "Ge1": "1 Ge at 2.42 Å, 2 Au at 2.48 Å and 6 Ca at 3.26 to 3.31 Å", "Ge2": "1 Au at 2.49 Å, 2 Ge at 2.51 Å and 6 Ca (2 at 3.26, 3 at 3.28 and 1 at 3.31 Å)"}, "lowest_mixture_of_other_formulas": [{"formula": "CaAuGe", "space_group": "Pnma", "share_of_atoms": 0.667, "formation_energy_eV_per_atom": -0.788, "structure_is_from": "the Materials Project"}, {"formula": "CaGe2", "space_group": "R-3m", "share_of_atoms": 0.333, "formation_energy_eV_per_atom": -0.56, "structure_is_from": "the Materials Project"}], "energy_above_that_mixture_meV_per_atom": 30}, "structure": {"cell": {"a": 11.35, "b": 4.304, "c": 8.574, "beta": 101.13}, "sites": [["Ca", "2a", 0, 0, 0], ["Ca", "4i", 0.3333, 0, 0.3335], ["Au", "4i", 0.3912, 0, 0.7198], ["Ge", "4i", 0.0535, 0, 0.3908], ["Ge", "4i", 0.2805, 0, 0.9435]], "relaxed_in": "r²SCAN", "before_relaxation": {"source": "a calculated one from the Alexandria database", "space_group": "C2/m", "cell": {"a": 11.294, "b": 4.387, "c": 8.62, "beta": 103.52}, "sites": [["Ca", "2a", 0, 0, 0], ["Ca", "4i", 0.3311, 0, 0.3331], ["Au", "4i", 0.391, 0, 0.7212], ["Ge", "4i", 0.0595, 0, 0.3992], ["Ge", "4i", 0.2968, 0, 0.9643]]}}, "notes_on_the_results": {"notes": ["DFT reaches this structure both by itself and after a learned potential has taken the relaxation's first steps. No distortion of lower symmetry was looked for, except any that an order of spins or orbitals brings, so the crystal may be unstable against one.", "The relaxed crystal is itself among the listed phases, one from Alexandria.", "No moments survive from a start with parallel spins."]}, "run_times": {"relaxation_and_ground_state": ["The learned potential PET-MAD, first guess at the structure, which DFT may not use (9 atoms): 15 s on 4 vCPUs (AMD EPYC).", "Our DFT code, r²SCAN single point, 3 runs (9 atoms): from 15 s (48 k-points, spin-polarised) to 15 s (162 k-points, light settings) on 4 vCPUs (AMD EPYC), summing to 45 s.", "Our DFT code, r²SCAN single point, 2 runs (9 atoms): 12 s (162 k-points, spin-polarised, light settings) and 13 s (480 k-points) on 16 vCPUs (AMD EPYC).", "Our DFT code, r²SCAN relaxation (9 atoms, 200 k-points, 6 steps): 12 s on 16 vCPUs (AMD EPYC).", "Our DFT code, r²SCAN relaxation (9 atoms, 72 k-points, 6 steps): 23 s on 4 vCPUs (AMD EPYC).", "Our DFT code, r²SCAN single point with band energies (9 atoms, 225 k-points, bands at 324 k-points): 24 s on 16 vCPUs (AMD EPYC).", "Our DFT code, r²SCAN single point with density of states (9 atoms, 108 k-points, 864-point k-mesh for the density of states): 14 s on 16 vCPUs (AMD EPYC).", "Our DFT code, r²SCAN+SOC single point with density of states (9 atoms, 108 k-points, 864-point k-mesh for the density of states): 42 s on 16 vCPUs (AMD EPYC).", "Together these used 37 vCPU-minutes."]}}